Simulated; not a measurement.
{"formula": "MgZn4Se5", "space_group": "P3m1", "property": "electronic permittivity and Born charges", "method": {"name": "HSE06 perturbation theory, with the ions held, on the structure from r²SCAN", "program": "dft", "known_error": "In our tests of HSE06 on 19 crystals without moments, the electronic permittivity was typically 2% from the measured one, and at worst 35% too low."}, "notes": ["Those differ slightly, which adds to the error of any difference between the runs, and can by itself fail a check.", "The indices and the reflectance, at normal incidence, hold well below the gap and above the vibrations, and the polarisability is by Clausius and Mossotti's relation.", "Tensors have x along a and y in the plane of a and b, and a Born tensor is that of the atom at its site's listed position, with a row for each direction of the field. An element's sites are numbered in the structure's order.", "The structure's stability wasn't tested in HSE06.", "The remaining notes are on the crystal's structure and ground state.", "The gap in r²SCAN is typically 20 to 30% too narrow, by our tests."], "caution": "Some of these results are doubtful; see the notes after them.", "structure": {"cell": {"a": 4.038, "c": 33.209}, "sites": [["Mg", "1a", 0, 0, 0], ["Mg", "1a", 0, 0, 0.2048], ["Zn", "1a", 0, 0, 0.4056], ["Zn", "1a", 0, 0, 0.6024], ["Zn", "1a", 0, 0, 0.7991], ["Zn", "1b", "1/3", "2/3", 0.1023], ["Zn", "1b", "1/3", "2/3", 0.3072], ["Zn", "1b", "1/3", "2/3", 0.504], ["Zn", "1b", "1/3", "2/3", 0.7008], ["Zn", "1b", "1/3", "2/3", 0.8974], ["Se", "1a", 0, 0, 0.1271], ["Se", "1a", 0, 0, 0.3315], ["Se", "1a", 0, 0, 0.5283], ["Se", "1a", 0, 0, 0.7251], ["Se", "1a", 0, 0, 0.9222], ["Se", "1b", "1/3", "2/3", 0.0285], ["Se", "1b", "1/3", "2/3", 0.2334], ["Se", "1b", "1/3", "2/3", 0.4299], ["Se", "1b", "1/3", "2/3", 0.6267], ["Se", "1b", "1/3", "2/3", 0.8234]], "relaxed_in": "r²SCAN", "starting_structure": "a calculated one from the Alexandria database"}, "values": {"electronic_permittivity": 5.59, "refractive_index": 2.37, "principal_refractive_indices": [2.365, 2.365, 2.365], "birefringence": 0.0, "reflectance_below_the_gap": 0.165, "electronic_polarisability_Å3_per_formula_unit": 33.9, "electronic_permittivity_tensor": [[5.59, 0, 0], [0, 5.59, 0], [0, 0, 5.59]], "born_charges_e": [{"site": "Mg1", "mean": 1.98, "tensor": [[1.78, 0, 0], [0, 1.78, 0], [0, 0, 2.36]]}, {"site": "Mg2", "mean": 1.98, "tensor": [[1.78, 0, 0], [0, 1.78, 0], [0, 0, 2.36]]}, {"site": "Zn1", "mean": 2.0, "tensor": [[2.03, 0, 0], [0, 2.03, 0], [0, 0, 1.96]]}, {"site": "Zn2", "mean": 2.0, "tensor": [[2.03, 0, 0], [0, 2.03, 0], [0, 0, 1.96]]}, {"site": "Zn3", "mean": 2.0, "tensor": [[2.03, 0, 0], [0, 2.03, 0], [0, 0, 1.96]]}, {"site": "Zn4", "mean": 2.1, "tensor": [[2.09, 0, 0], [0, 2.09, 0], [0, 0, 2.12]]}, {"site": "Zn5", "mean": 2.06, "tensor": [[2.06, 0, 0], [0, 2.06, 0], [0, 0, 2.05]]}, {"site": "Zn6", "mean": 2.0, "tensor": [[2.03, 0, 0], [0, 2.03, 0], [0, 0, 1.96]]}, {"site": "Zn7", "mean": 2.0, "tensor": [[2.03, 0, 0], [0, 2.03, 0], [0, 0, 1.96]]}, {"site": "Zn8", "mean": 2.05, "tensor": [[2.06, 0, 0], [0, 2.06, 0], [0, 0, 2.03]]}, {"site": "Se1", "mean": -2.12, "tensor": [[-2.13, 0, 0], [0, -2.13, 0], [0, 0, -2.09]]}, {"site": "Se2", "mean": -2.01, "tensor": [[-2.03, 0, 0], [0, -2.03, 0], [0, 0, -1.97]]}, {"site": "Se3", "mean": -2.0, "tensor": [[-2.03, 0, 0], [0, -2.03, 0], [0, 0, -1.96]]}, {"site": "Se4", "mean": -2.0, "tensor": [[-2.03, 0, 0], [0, -2.03, 0], [0, 0, -1.96]]}, {"site": "Se5", "mean": -2.11, "tensor": [[-2.12, 0, 0], [0, -2.12, 0], [0, 0, -2.08]]}, {"site": "Se6", "mean": -1.96, "tensor": [[-1.74, 0, 0], [0, -1.74, 0], [0, 0, -2.39]]}, {"site": "Se7", "mean": -1.96, "tensor": [[-1.75, 0, 0], [0, -1.75, 0], [0, 0, -2.39]]}, {"site": "Se8", "mean": -2.0, "tensor": [[-2.03, 0, 0], [0, -2.03, 0], [0, 0, -1.96]]}, {"site": "Se9", "mean": -2.0, "tensor": [[-2.03, 0, 0], [0, -2.03, 0], [0, 0, -1.96]]}, {"site": "Se10", "mean": -2.0, "tensor": [[-2.02, 0, 0], [0, -2.02, 0], [0, 0, -1.96]]}]}, "ground_state": {"method": "r²SCAN", "program": "dft", "energy_above_hull_meV_per_atom": 14, "magnetic_order": "none"}, "notes_on_the_results": {"notes": ["The field's k-mesh was a little too coarse. So HSE06's response is corrected by two thirds of the change that r²SCAN shows from that mesh to a converged one, since HSE06's electronic permittivity changed by about that share in our tests. Uncorrected, the mean electronic permittivity is 5.50."]}, "run_times": {"this_property": ["HSE06 single point (20 atoms, 25 k-points): 52 s on 16 vCPUs (AMD EPYC).", "HSE06 DFPT permittivity and Born charges with their ground state (20 atoms, 25 k-points): 13 min on 32 vCPUs (AMD EPYC).", "r²SCAN DFPT permittivity and Born charges with their ground state (20 atoms, 25 k-points): 1.9 min on 16 vCPUs (AMD EPYC).", "r²SCAN DFPT permittivity and Born charges with their ground state (20 atoms, 49 k-points, further k-points of its own for the field's response): 2.5 min on 16 vCPUs (AMD EPYC).", "Together these used 8.2 vCPU-hours."]}}